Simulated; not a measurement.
{"formula": "BiZnInF6", "space_group": "P312", "property": "refractive index and optical absorption", "method": {"name": "r²SCAN with spin–orbit coupling, by independent particles, with the shift that would give HSE06's gap without the coupling, and without excitons, local fields or phonons", "program": "dft", "known_error": "In our tests it missed 15 measured gaps of compounds of Tl, Pb or Bi by 0.4 eV on average, mostly too low, and eight refractive indices were 4% too high."}, "notes": ["Each transition is smeared by 0.1 eV, which limits how well an onset is placed.", "The remaining notes are on the crystal's structure and ground state.", "Without spin–orbit coupling, the gap in r²SCAN of a compound of Pb, Bi or Po can be far wider than the real one, as it is in PbTe and Bi₂Te₃.", "With spin–orbit coupling a gap in r²SCAN is usually too narrow, so it needn't be nearer the real one than the gap without."], "structure": {"cell": {"a": 5.84, "c": 5.622}, "sites": [["Bi", "1a", 0, 0, 0], ["Zn", "1c", "1/3", "2/3", 0], ["In", "1f", "2/3", "1/3", 0.5], ["F", "6l", 0.0571, 0.3625, 0.2019]], "relaxed_in": "r²SCAN", "starting_structure": "a calculated one from the Alexandria database"}, "values": {"refractive_index_at_long_wavelengths": 1.74, "electronic_permittivity": 3.02, "refractive_index_at_589_nm": 1.8, "refractive_index_at_589_nm_by_polarisation": {"across c": 1.81, "along c": 1.78}, "birefringence_at_long_wavelengths": 0.029, "birefringence_at_589_nm": 0.026, "abbe_number": 17, "onset_of_direct_absorption_at_1_per_μm_eV": 3.7, "onset_above_band_gap_eV": 0.12, "onset_of_direct_absorption_at_10_per_μm_eV": 3.87, "direct_absorption_at_589_nm_per_μm": 0, "efficiency_of_an_ideal_solar_cell_0.5_μm_thick_by_direct_absorption_percent": 0.5}, "ground_state": {"method": "r²SCAN", "program": "dft", "energy_above_hull_meV_per_atom": 178, "magnetic_order": "none"}, "notes_on_the_results": {"notes": ["Every transition is moved up by 0.69 eV, which without the coupling would make the least direct gap 4.50 eV, as in HSE06. The coupling narrows r²SCAN's least direct gap by 0.80 eV, to 3.00 eV, which the shift makes 3.70 eV. It narrows r²SCAN's band gap by 0.80 eV, and the same change turns the 4.37 eV in HSE06 into 3.58 eV.", "The polarisations' onsets lie close together: their spread, from where one reaches 1 per μm to where all do, is 0.08 eV.", "Up to 11 eV, the mean ε₂, smoothed by 0.1 eV, has 5 peaks, of which the lowest in energy and the most prominent are 2.4 at 4.0 eV, 3.7 at 5.3 eV, 3.2 at 6.2 eV and 3.3 at 7.3 eV.", "Without the coupling, by the same functional and shift, absorption would reach 1 per μm at 4.50 eV, which is 0.13 eV above its band gap of 4.37 eV; the index at 589 nm would be 1.76; the Abbe number would be 20.7; a film's efficiency would be 0.0%."]}, "run_times": {"this_property": ["r²SCAN single point (9 atoms, 7×7×7 k-mesh): 18 s on 4 vCPUs (AMD EPYC).", "HSE06 single point with band energies (9 atoms, 4×4×4 k-mesh, bands at 4 k-points): 25 s on 16 vCPUs (AMD EPYC).", "r²SCAN+SOC single point with band energies (9 atoms, 4×4×4 k-mesh, with a search for the band edges over many further k-points): 17 s on 16 vCPUs (AMD EPYC).", "r²SCAN+SOC single point with independent-particle optics (9 atoms, 150 k-points, 9,600-point k-mesh for the optics, 68 empty bands): 59 min on 16 vCPUs (AMD EPYC).", "r²SCAN single point with independent-particle optics (9 atoms, 150 k-points, 9,600-point k-mesh for the optics, 34 empty bands): 3.5 min on 16 vCPUs (AMD EPYC).", "r²SCAN single point with independent-particle optics (9 atoms, 5×5×5 k-mesh, 34 empty bands, k·p interpolation between the k-points): 6.2 min on 4 vCPUs (AMD EPYC).", "Together these used 17 vCPU-hours."]}}